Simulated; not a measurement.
{"formula": "Cs2MgCrBr6", "space_group": "C2/m", "property": "orbital make-up of the electronic states", "method": {"name": "r²SCAN+U+rVV10 (U = 1 eV on Cr), with Löwdin's projections of the states", "program": "our DFT code", "known_error": "In our tests on eleven compounds of Cr to Ni, VASP's U, which acts on other orbitals than our DFT code's, gave the d states 1 to 9 points more of the valence edge, in one made the lowest empty state another band's, and moved the d states' centre up by up to 0.4 eV and the anion's p down by up to 0.6 in the five where those were compared, while another choice of orbitals often changes a share by 10 to 60% of itself."}, "notes": ["Our DFT code projects the states on free atoms' orbitals, made orthogonal by Löwdin's method, and our own script averages over energy, so counts and shares are approximate.", "A shell's centre is the mean energy of the middle 80% of its filled states, over all its element's atoms, and its marks are the means around their 10% and 90% points. Its count includes its share of the bonds, so a formally empty shell has one too.", "Energies are from the valence-band top, and states are counted down to −17 eV. A shell may have gaps between its marks, so its centre is a mean and needn't be a level. Weight in a distant band can pull a mark far out, and the centre too.", "The U lowers the filled states of the shell that it acts on and raises the empty ones, so these figures depend on its size.", "The shares of the highest filled and the lowest empty state are means over any states that are degenerate with them. Those within 0.3 eV can differ, since a flatter band nearby can outweigh that state.", "The rest of the states lies in shells that aren't named, such as most elements' outer s, or in no orbital, as between the atoms. Most metals' empty p shells aren't projected on, so their neighbours' counts and shares take in part of that weight.", "The empty d shell of Cs isn't projected on, so the other atoms' shares take in part of that weight.", "These states are calculated without spin–orbit coupling, which would split Br 4p and Cs 5p.", "The remaining notes are on the crystal's structure and ground state.", "In our tests on five chlorides and bromides, the gap in r²SCAN with a U was up to 1.5 eV too narrow.", "r²SCAN+U+rVV10 can choose the wrong magnetic order, or give one to a crystal that really has none.", "With a U, an order of the d orbitals can distort a crystal far more than it really does."], "caution": "The crystal's structure or ground state is in some doubt; see the notes after the results.", "values": {"filled_shells": {"Cs 5p": {"electrons_per_atom": 6.0, "centre_eV": -8.05, "lower_mark_eV": -8.1, "upper_mark_eV": -8.0}, "Cr 3d": {"electrons_per_atom": 4.6, "centre_eV": -2.08, "lower_mark_eV": -4.1, "upper_mark_eV": -0.4}, "Br 4p": {"electrons_per_atom": 5.7, "centre_eV": -2.94, "lower_mark_eV": -4.5, "upper_mark_eV": -1.8}}, "shares_within_0.3_eV_of_the_valence_band_top_percent": {"Cr 3d": 61, "Br 4p": 33, "the rest": 5}, "shares_within_0.3_eV_of_the_conduction_band_bottom_percent": {"Cr 3d": 67, "Br 4p": 24, "the rest": 8}, "shares_of_the_highest_filled_state_percent": {"Cr 3d": 59, "Br 4p": 37, "the rest": 4}, "shares_of_the_lowest_empty_state_percent": {"Cr 3d": 68, "Br 4p": 20, "the rest": 12}, "other_spins_edge_below_the_valence_band_top_eV": 1.51, "other_spins_edge_above_the_conduction_band_bottom_eV": 1.99, "top_and_bottom_have_opposite_spins": false}, "structure": {"cell": {"a": 13.278, "b": 7.484, "c": 13.292, "beta": 108.13}, "sites": [["Cs", "4i", 0.1293, 0, 0.3719], ["Cs", "4i", 0.2917, 0, 0.8743], ["Mg", "2a", 0, 0, 0], ["Mg", "2d", 0, 0.5, 0.5], ["Cr", "4i", 0.4176, 0, 0.2424], ["Br", "4i", 0.1962, 0, 0.1164], ["Br", "4i", 0.3682, 0, 0.6144], ["Br", "8j", 0.0428, 0.256, 0.875], ["Br", "8j", 0.1183, 0.2599, 0.6343]], "relaxed_in": "r²SCAN+U+rVV10 (U = 1 eV on Cr)", "starting_structure": "a calculated one from the Alexandria database"}, "ground_state": {"method": "r²SCAN+U+rVV10", "program": "our DFT code", "energy_above_hull_meV_per_atom": 19, "magnetic_order": "ferromagnetic", "kind_of_order_is_decided_in_this_method": false}, "notes_on_the_results": {"notes": ["The highest energy at which Cs 5p holds most of the states is −7.95 eV, and the next band begins 2.10 eV above that.", "The remaining notes are on the crystal's structure and ground state.", "The crystal's relaxation began in space group R-3m with 20 atoms in the primitive cell, and didn't keep that symmetry.", "The magnetic order is undecided, since the lowest states are too close to rank with confidence.", "The electrons with a U may settle in several states, and this is the lowest that a search found in this cell."]}, "run_times": {"this_property": ["Our DFT code, r²SCAN+U+rVV10 single point with density of states (20 atoms, 48 k-points, 405-point k-mesh for the density of states, spin-polarised): 4.7 min on 16 vCPUs (Intel Xeon)."]}}